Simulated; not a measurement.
{"material": "amorphous Si₀.₆B₀.₄O₁.₈ on 4H-SiC", "family": "amorphous insulators on GaN and silicon carbide", "design": {"channel": "4H-SiC", "host": "Si", "guest": "B", "share": 0.4, "nitrogen": 0}, "what": "one cell of amorphous Si₀.₆B₀.₄O₁.₈", "formula": "B18O81Si27", "method": "Quenched from the melt with the learned potential PET-MAD, which also gave the vibrations, and relaxed with its cell in r²SCAN (our DFT code). The gap with vibrations is from one snapshot, so its difference from the gap at rest is noisy. A gap is at Γ. It passes over one filled level for every 20 anions, and up to as many empty ones that are spread over fewer than ten atoms. The optical permittivity is from r²SCAN in VASP.", "check_against_measurements": {"summary": "Barriers for holes were compared with 18 photoemission values from three groups, mostly of simple oxides on GaN. A change of insulator within one group's values was 0.63 eV off, against 1.03 eV for predicting no change, but among the metal oxides alone it was hardly better than predicting no change. Barriers for electrons failed the same check (1.6 eV off, no better than no change), and oxynitrides, the interface's own dipole and the other properties are unchecked.", "properties": {"barrier for holes": {"bar": "missed, with an error in a change of 0.63 eV, where 0.5 was allowed and predicting no change gives 1.03", "least_change_taken_as_resolved": "0.65 eV"}}, "failed": {"barrier for electrons": "an error in a change of 1.63 eV, against a bar of 0.50 and 1.60 for predicting no change"}}, "known_limit": "Against 12 measured cases on GaN and SiC, ten of this method's conduction edges were within about 0.8 eV, as often high as low. MgO's was about 3 eV too low, and that of an oxide of Al and Ti 1.5 eV too high. So a change in the barrier for electrons between insulators was no better than predicting none.", "caveats": ["By our own rule, a cell is partly crystallised if its cations' strongest Bragg peak is over half a perfect crystal's. Glassy ones have 0.15 to 0.4 of it, and some lie between.", "The hybrid's gaps of these glasses can miss those of real films by about 2 eV either way. Silica's is 9.9 eV against a measured 8.9 (Afanas'ev and Stesmans, 2000), and MgO's barriers on GaN are 2.3 eV for holes and 0.1 for electrons, against a measured 1.2 and 2.8 (Supardan and colleagues, 2019)."], "quench_ps": 13.8, "partly_crystallised": false, "density_g_cm3": 1.887, "optical_permittivity_zz": 2.004, "gap_ev": {"r2scan": 6.56, "hse06": 7.638, "dielectric_dependent_pbe0": 10.977, "dielectric_dependent_pbe0_with_vibrations": 10.633}, "cations": {"B": {"anions_around": 3.0, "median_bond_angstrom": 1.367}, "Si": {"anions_around": 4.0, "median_bond_angstrom": 1.621}}, "largest_force_left_ev_angstrom": 0.035, "structure_from_learned_potential": {"lattice_angstrom": [[12.395, 0.0, 0.0], [0.0, 12.395, 0.0], [0.0, 0.0, 12.395]], "sites_fractional": [["O", 0.1445, 0.123, 0.6388], ["Si", 0.1961, 0.3442, 0.0325], ["O", 0.105, 0.3023, 0.1162], ["Si", 0.9125, 0.0161, 0.8209], ["O", 0.0582, 0.8068, 0.8832], ["O", 0.9441, 0.8131, 0.26], ["O", 0.5471, 0.8873, 0.6844], ["O", 0.7436, 0.2947, 0.5065], ["B", 0.5619, 0.8043, 0.2025], ["Si", 0.018, 0.914, 0.2944], ["O", 0.1894, 0.7216, 0.7401], ["O", 0.8118, 0.0975, 0.5319], ["O", 0.9455, 0.7373, 0.0237], ["O", 0.6805, 0.5953, 0.7811], ["O", 0.3995, 0.973, 0.5506], ["O", 0.143, 0.7108, 0.1627], ["Si", 0.502, 0.3747, 0.9311], ["O", 0.2497, 0.2802, 0.7272], ["B", 0.0957, 0.9671, 0.0927], ["Si", 0.4608, 0.6526, 0.255], ["B", 0.1098, 0.2711, 0.2228], ["Si", 0.5831, 0.1851, 0.2955], ["Si", 0.5968, 0.7462, 0.406], ["Si", 0.1296, 0.565, 0.9701], ["Si", 0.6721, 0.2875, 0.0778], ["B", 0.375, 0.0397, 0.8917], ["O", 0.8557, 0.2046, 0.3437], ["B", 0.0621, 0.6336, 0.1594], ["O", 0.709, 0.726, 0.4691], ["B", 0.4268, 0.0759, 0.5776], ["O", 0.9403, 0.0155, 0.3206], ["O", 0.2123, 0.2803, 0.5085], ["O", 0.4733, 0.3725, 0.216], ["O", 0.1009, 0.9561, 0.2017], ["B", 0.5839, 0.1416, 0.6815], ["O", 0.8394, 0.2219, 0.6772], ["O", 0.0465, 0.1905, 0.2605], ["O", 0.0358, 0.0069, 0.7812], ["O", 0.7448, 0.7899, 0.0143], ["B", 0.1054, 0.8743, 0.5032], ["O", 0.1765, 0.3204, 0.2953], ["O", 0.3284, 0.9611, 0.2563], ["O", 0.3905, 0.5582, 0.201], ["O", 0.6496, 0.2286, 0.1916], ["Si", 0.7385, 0.2974, 0.6386], ["Si", 0.7696, 0.1826, 0.4398], ["Si", 0.1128, 0.0026, 0.676], ["Si", 0.4602, 0.8624, 0.5901], ["O", 0.3423, 0.121, 0.8244], ["Si", 0.8298, 0.1113, 0.026], ["O", 0.9853, 0.7231, 0.6953], ["O", 0.5733, 0.4248, 0.8354], ["O", 0.5937, 0.0799, 0.7724], ["O", 0.3664, 0.7863, 0.6404], ["O", 0.4674, 0.4662, 0.0196], ["O", 0.0179, 0.912, 0.0369], ["O", 0.793, 0.7054, 0.6784], ["O", 0.7935, 0.5819, 0.052], ["O", 0.8958, 0.7409, 0.5265], ["Si", 0.2606, 0.2792, 0.3864], ["O", 0.1657, 0.4419, 0.9514], ["Si", 0.6918, 0.4681, 0.807], ["B", 0.0057, 0.8198, 0.9787], ["Si", 0.3697, 0.8535, 0.1948], ["O", 0.2234, 0.2466, 0.9483], ["O", 0.6156, 0.8225, 0.2983], ["O", 0.7434, 0.4123, 0.6995], ["O", 0.3023, 0.1568, 0.357], ["B", 0.4542, 0.3436, 0.3212], ["O", 0.6405, 0.9006, 0.8729], ["O", 0.4383, 0.959, 0.8533], ["O", 0.3604, 0.3643, 0.3751], ["O", 0.3531, 0.1546, 0.5908], ["O", 0.7629, 0.2211, 0.0136], ["O", 0.2936, 0.808, 0.0965], ["Si", 0.8279, 0.6913, 0.9897], ["O", 0.4003, 0.3226, 0.8713], ["O", 0.4835, 0.109, 0.2563], ["O", 0.5311, 0.2817, 0.3679], ["Si", 0.0707, 0.7116, 0.7935], ["B", 0.7688, 0.6603, 0.7746], ["O", 0.5316, 0.6366, 0.3654], ["O", 0.5489, 0.6985, 0.1674], ["B", 0.2658, 0.0725, 0.0612], ["O", 0.7681, 0.4508, 0.9123], ["O", 0.3504, 0.041, 0.9983], ["O", 0.0673, 0.599, 0.8603], ["O", 0.6663, 0.1292, 0.379], ["O", 0.2893, 0.1343, 0.1504], ["Si", 0.2399, 0.809, 0.6578], ["B", 0.9305, 0.707, 0.2865], ["O", 0.0568, 0.5588, 0.079], ["Si", 0.4052, 0.4476, 0.1332], ["B", 0.2227, 0.723, 0.0858], ["B", 0.8357, 0.1178, 0.6381], ["B", 0.8168, 0.7162, 0.451], ["O", 0.0552, 0.9467, 0.5714], ["O", 0.7165, 0.4115, 0.0933], ["O", 0.6284, 0.2413, 0.6801], ["Si", 0.5544, 0.9559, 0.7942], ["B", 0.7596, 0.4813, 0.0193], ["O", 0.9052, 0.1037, 0.9183], ["O", 0.8545, 0.9081, 0.8711], ["Si", 0.7459, 0.9026, 0.9475], ["O", 0.378, 0.7527, 0.2793], ["O", 0.2177, 0.93, 0.706], ["O", 0.1663, 0.0313, 0.0385], ["O", 0.2249, 0.6541, 0.9983], ["O", 0.5193, 0.8071, 0.4902], ["B", 0.8922, 0.7255, 0.6359], ["Si", 0.2386, 0.2099, 0.6163], ["O", 0.847, 0.0352, 0.7086], ["O", 0.566, 0.285, 0.0011], ["O", 0.7503, 0.0062, 0.0267], ["Si", 0.9308, 0.1327, 0.2642], ["O", 0.1793, 0.8022, 0.5416], ["O", 0.8354, 0.6745, 0.8606], ["Si", 0.3536, 0.0898, 0.2568], ["Si", 0.3014, 0.2445, 0.8421], ["O", 0.0887, 0.8763, 0.3956], ["O", 0.8918, 0.1173, 0.1404], ["O", 0.5331, 0.1014, 0.5926], ["O", 0.4945, 0.8801, 0.1567], ["O", 0.8506, 0.6765, 0.3548], ["O", 0.2945, 0.3874, 0.106], ["O", 0.9879, 0.6269, 0.2392]]}, "structure_after_r2scan": {"lattice_angstrom": [[13.047, -0.412, -0.011], [-0.412, 12.781, -0.223], [-0.011, -0.223, 11.887]], "sites_fractional": [["O", 0.1337, 0.12, 0.6734], ["Si", 0.1977, 0.3521, 0.0302], ["O", 0.1148, 0.3036, 0.119], ["Si", 0.907, 0.0176, 0.8188], ["O", 0.0524, 0.7933, 0.8763], ["O", 0.943, 0.842, 0.2523], ["O", 0.5499, 0.8722, 0.6959], ["O", 0.7453, 0.2895, 0.5017], ["B", 0.5622, 0.8055, 0.1996], ["Si", 0.0246, 0.9357, 0.2911], ["O", 0.1839, 0.7259, 0.7259], ["O", 0.7939, 0.097, 0.5279], ["O", 0.9292, 0.7463, 0.0171], ["O", 0.6757, 0.5866, 0.7702], ["O", 0.4419, 0.9776, 0.5527], ["O", 0.1315, 0.7326, 0.1526], ["Si", 0.5168, 0.3609, 0.9349], ["O", 0.2812, 0.2611, 0.7222], ["B", 0.0974, 0.9668, 0.0775], ["Si", 0.4683, 0.653, 0.2533], ["B", 0.1194, 0.2752, 0.229], ["Si", 0.5792, 0.1916, 0.293], ["Si", 0.6004, 0.752, 0.4091], ["Si", 0.1246, 0.5663, 0.9678], ["Si", 0.6897, 0.2961, 0.0809], ["B", 0.3773, 0.0313, 0.8946], ["O", 0.8478, 0.1954, 0.3387], ["B", 0.0494, 0.6578, 0.1506], ["O", 0.7091, 0.7405, 0.4722], ["B", 0.4062, 0.0678, 0.598], ["O", 0.9647, 0.0373, 0.3314], ["O", 0.2111, 0.2464, 0.5119], ["O", 0.454, 0.3594, 0.23], ["O", 0.1009, 0.9757, 0.1915], ["B", 0.5683, 0.1476, 0.6898], ["O", 0.8184, 0.218, 0.686], ["O", 0.0377, 0.2273, 0.2803], ["O", 0.0232, 0.9903, 0.7923], ["O", 0.7403, 0.8014, 0.0159], ["B", 0.1133, 0.8862, 0.4977], ["O", 0.2054, 0.2984, 0.2922], ["O", 0.3459, 0.9525, 0.2636], ["O", 0.4053, 0.55, 0.2064], ["O", 0.6462, 0.2485, 0.1962], ["Si", 0.7316, 0.2912, 0.6378], ["Si", 0.7613, 0.1783, 0.4335], ["Si", 0.1065, 0.9965, 0.6927], ["Si", 0.4656, 0.8627, 0.5952], ["O", 0.3259, 0.1077, 0.8456], ["Si", 0.8388, 0.1187, 0.0332], ["O", 0.9879, 0.7041, 0.6807], ["O", 0.5684, 0.4211, 0.8305], ["O", 0.6137, 0.0714, 0.7468], ["O", 0.3585, 0.809, 0.6427], ["O", 0.4843, 0.4438, 0.0331], ["O", 0.016, 0.9125, 0.0255], ["O", 0.8094, 0.65, 0.6563], ["O", 0.7784, 0.598, 0.0497], ["O", 0.8922, 0.7425, 0.5168], ["Si", 0.272, 0.2577, 0.394], ["O", 0.155, 0.4467, 0.9605], ["Si", 0.6827, 0.4658, 0.8012], ["B", 0.9984, 0.818, 0.97], ["Si", 0.3794, 0.8463, 0.1985], ["O", 0.2258, 0.2615, 0.9393], ["O", 0.6159, 0.8261, 0.2988], ["O", 0.7373, 0.4057, 0.6977], ["O", 0.3173, 0.1452, 0.3587], ["B", 0.4511, 0.3319, 0.3403], ["O", 0.6357, 0.9214, 0.8905], ["O", 0.4496, 0.9802, 0.8382], ["O", 0.368, 0.3447, 0.4081], ["O", 0.3071, 0.0891, 0.5829], ["O", 0.7801, 0.2258, 0.0354], ["O", 0.2971, 0.8028, 0.1019], ["Si", 0.8127, 0.7047, 0.9854], ["O", 0.4193, 0.2915, 0.8874], ["O", 0.4849, 0.1143, 0.2422], ["O", 0.53, 0.2779, 0.3774], ["Si", 0.0717, 0.7023, 0.7812], ["B", 0.767, 0.6438, 0.7592], ["O", 0.5401, 0.6412, 0.3639], ["O", 0.5474, 0.7022, 0.1593], ["B", 0.2718, 0.0434, 0.0566], ["O", 0.7564, 0.4594, 0.9103], ["O", 0.3552, 0.006, 0.0019], ["O", 0.075, 0.5933, 0.8476], ["O", 0.6565, 0.1317, 0.3715], ["O", 0.2912, 0.1083, 0.1485], ["Si", 0.2366, 0.8217, 0.6563], ["B", 0.92, 0.739, 0.2728], ["O", 0.0447, 0.5767, 0.0723], ["Si", 0.4094, 0.4378, 0.1415], ["B", 0.2179, 0.7283, 0.0852], ["B", 0.8243, 0.1193, 0.6376], ["B", 0.8097, 0.7322, 0.4416], ["O", 0.0605, 0.945, 0.5743], ["O", 0.7313, 0.4199, 0.1002], ["O", 0.62, 0.239, 0.6677], ["Si", 0.5632, 0.9612, 0.7947], ["B", 0.7558, 0.4934, 0.0214], ["O", 0.902, 0.1098, 0.9158], ["O", 0.8392, 0.9168, 0.8661], ["Si", 0.7431, 0.9133, 0.9544], ["O", 0.3887, 0.7458, 0.2795], ["O", 0.2061, 0.9307, 0.7217], ["O", 0.1764, 0.011, 0.0169], ["O", 0.2209, 0.6519, 0.0009], ["O", 0.5192, 0.8008, 0.4948], ["B", 0.8981, 0.7007, 0.6208], ["Si", 0.2343, 0.1818, 0.623], ["O", 0.8583, 0.0415, 0.6984], ["O", 0.5982, 0.286, 0.9877], ["O", 0.7599, 0.0147, 0.0399], ["Si", 0.9403, 0.1445, 0.2714], ["O", 0.1872, 0.8226, 0.5306], ["O", 0.8167, 0.6892, 0.85], ["Si", 0.3633, 0.0791, 0.2542], ["Si", 0.3125, 0.2321, 0.8485], ["O", 0.0956, 0.8919, 0.3863], ["O", 0.9145, 0.1199, 0.14], ["O", 0.4684, 0.1399, 0.656], ["O", 0.4977, 0.8754, 0.1563], ["O", 0.8326, 0.7134, 0.332], ["O", 0.2971, 0.3985, 0.0993], ["O", 0.9743, 0.6598, 0.2298]]}, "run_times": ["r²SCAN and HSE06 on the channel's crystal in our DFT code (8 atoms): 8 s on 16 vCPUs (Intel Xeon).", "melt, quench and vibrations of the glass with PET-MAD, 6 runs (126 atoms): 2,717 to 3,313 s each on 4 vCPUs (AMD EPYC).", "r²SCAN relaxation of the glass in our DFT code, 6 runs (126 atoms): 132 to 753 s each on 16 vCPUs (AMD EPYC, Intel Xeon).", "levels of the glass in our DFT code, once with HSE06 and twice with dielectric-dependent PBE0, 6 runs (126 atoms): 256 to 640 s each on 16 vCPUs (AMD EPYC, Intel Xeon).", "melt and quench of the insulator on the channel with PET-MAD, 10 runs (292 atoms): 776 to 1,796 s each on 16 vCPUs (AMD EPYC, Intel Xeon).", "r²SCAN relaxation of the stack in our DFT code, 10 runs (388 atoms): 142 to 260 s each on 16 vCPUs (AMD EPYC, Intel Xeon)."]}